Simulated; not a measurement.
{"formula": "CaPt2Ge3", "space_group": "C2/m", "property": "plasma frequency and Fermi velocity", "method": {"name": "r²SCAN", "program": "The DFT code and BoltzTraP2 26.3.1", "known_error": "In our tests on 28 metals, its plasma frequencies missed the measured ones by 13% in the median and were mostly too high, most of all in the magnets Fe and FeSn, at 1.7 and 2.6 times the measured."}, "notes": ["BoltzTraP2 interpolated the bands from 3727 irreducible k-points. The sums over the Fermi surface are at 300 K, without spin–orbit coupling. The plasma frequency is Drude's, unscreened. All electrons are taken to have one mean free path λ, which isn't calculated. Correlations that make electrons heavier are left out."], "values": {"plasma_frequency_eV": 3.3, "rms_fermi_velocity_1e5_m_per_s": 4.87, "resistivity_times_mean_free_path_1e-16_ohm_m2": 24.2, "lowest_plasma_frequency_eV": 1.96, "highest_plasma_frequency_eV": 4.56, "resistivity_times_mean_free_path_along_best_axis_1e-16_ohm_m2": 13.8, "resistivity_times_mean_free_path_along_worst_axis_1e-16_ohm_m2": 55.3}, "structure": {"cell": {"a": 16.479, "b": 4.186, "c": 10.157, "beta": 106.33}, "sites": [["Ca", "2a", 0, 0, 0], ["Ca", "4i", 0.1565, 0, 0.7039], ["Pt", "4i", 0.1988, 0, 0.1117], ["Pt", "4i", 0.3545, 0, 0.5631], ["Pt", "4i", 0.4855, 0, 0.2221], ["Ge", "2d", 0, 0.5, 0.5], ["Ge", "4i", 0.0398, 0, 0.3626], ["Ge", "4i", 0.2213, 0, 0.375], ["Ge", "4i", 0.3419, 0, 0.0638], ["Ge", "4i", 0.3712, 0, 0.8237]], "relaxed_in": "r²SCAN", "starting_structure": "a calculated one from the Alexandria database"}, "ground_state": {"method": "r²SCAN", "program": "dft", "energy_above_hull_meV_per_atom": 111, "magnetic_order": "none"}, "notes_on_the_results": {"notes": ["The plasma frequency is 4.56 eV along b, 2.83 at 15° from [10−1] and 1.96 at 13° from [101], with a root mean square of 3.30. On their own k-mesh, these sums have 0.33 states per eV and atom at the Fermi level.", "The resistivity times λ is 13.8 × 10⁻¹⁶ Ω m² along b, 30.0 at 13° from [10−1] and 55.3 at 15° from [101], with a harmonic mean of 24.2."]}, "run_times": {"this_property": ["r²SCAN single point with band energies, 13 runs (18 atoms, 144 k-points): from 12 s (bands at 69 k-points) to 2.1 min (bands at 931 k-points) on 16 vCPUs, summing to 16 min.", "BoltzTraP2, band interpolation and Boltzmann transport, 4 runs (18 atoms, 7 bands): from 4 s (69 irreducible k-points) to 11 s (1,472 irreducible k-points) on 4 vCPUs (AMD EPYC), summing to 24 s.", "BoltzTraP2, band interpolation and Boltzmann transport (18 atoms, 7 bands, 3,727 irreducible k-points): 49 s on 32 vCPUs (AMD EPYC).", "Together these used 4.8 vCPU-hours."]}}